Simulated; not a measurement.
{"formula": "Cd3Te2Se", "space_group": "Cc", "property": "spontaneous polarisation and its reversal", "method": {"name": "r²SCAN+rVV10, with a search for a non-polar structure from which the Berry phase could be followed, at 0 K", "program": "The DFT code, with our own scripts for that search", "known_error": "The error of these figures isn't known, since our tests against measurement counted no such run."}, "notes": ["Of six far references that were found, DFT was given only the one that a learned potential, PET-OMat, chose after relaxing each itself. No value here is the potential's.", "References were sought only in the crystal's primitive cell. An antipolar order that needs a larger cell wasn't tried, and could lie far lower, even below the crystal.", "The search can miss a real ferroelectric, as in our tests it did NaNO₂, which reverses by turning its groups.", "The values leave out spin–orbit coupling.", "The remaining notes are on the crystal's structure and ground state.", "Without spin–orbit coupling, a narrow gap in r²SCAN+rVV10 of a compound of Sb, Te, Hg or Tl can be too wide as well as too narrow.", "With spin–orbit coupling a gap in r²SCAN+rVV10 is usually too narrow, so it needn't be nearer the real one than the gap without."], "caution": "Some of these results are doubtful; see the notes after them.", "values": {"spontaneous_polarisation_μC_per_cm2": null, "switching_barrier_upper_bound_meV_per_atom": null, "polar_well_depth_upper_bound_meV_per_atom": null, "ideal_switching_field_upper_bound_MV_per_cm": null}, "structure": {"cell": {"a": 7.808, "b": 13.531, "c": 7.801, "beta": 109.37}, "sites": [["Cd", "4a", 0, 0.0756, 0], ["Cd", "4a", 0.0038, 0.2404, 0.5182], ["Cd", "4a", 0.0236, 0.4164, 0.0196], ["Te", "4a", 0.3831, 0.0846, 0.1373], ["Te", "4a", 0.3844, 0.2533, 0.6368], ["Se", "4a", 0.3839, 0.42, 0.138]], "relaxed_in": "r²SCAN+rVV10", "starting_structure": "a calculated one from the Alexandria database"}, "ground_state": {"method": "r²SCAN+rVV10", "program": "dft", "energy_above_hull_meV_per_atom": 7, "magnetic_order": "none"}, "notes_on_the_results": {"notes": ["This run failed a check, so its figures are only in these notes, as calculated, and aren't given as values. The non-polar structure that was found is so distant that, without a firm path to it, it says little of the polar well.", "No polarisation or barrier is given. The reference is a non-polar structure halfway to the reversed crystal, but it has no gap, or one under 0.15 eV, in r²SCAN+rVV10 (whose gaps are usually too narrow). Each atom is taken straight to a nearby place of its kind in the reversed copy, so routes on which a group turns far, and most on which layers slide, aren't tried.", "Relaxed with its symmetry held, the reference has space group Immm, and came out 105 meV per atom above the crystal.", "With its own axes and origin, it has a = 4.155 Å, b = 5.933 Å and c = 12.624 Å, with Cd at 2a (0, 0, 0), Cd at 4i (0, 0, 0.3477), Te at 4j (0.5, 0, 0.168) and Se at 2d (0.5, 0, 0.5).", "The search found only far references, which take a large shear, or a shift of over 1.2 Å for some atom or 0.56 Å as a root mean square. A real crystal may well not switch by so long a route."]}, "run_times": {"this_property": ["The learned potential PET-OMat, screening of polarisation-switching paths (12 atoms, 6 paths): 31 s on 4 vCPUs (AMD EPYC).", "r²SCAN+rVV10 relaxation, 3 runs (12 atoms): from 22 s (3×3×3 k-mesh, 12 steps) to 41 s (288 k-points, 3 steps) on 16 vCPUs (AMD EPYC), summing to 87 s.", "Together these used 25 vCPU-minutes."]}}